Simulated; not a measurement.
{"series": "O K edges: added H atoms in amorphous Ga₂O₃", "what_changes": "the site", "about": "These values are gathered from the members' own records, and the series may have further members that aren't given here. A pair of members is compared in the methods that have both. The methods disagree on it if two put it in opposite orders, each by more than any stated margin, and it's otherwise too close to tell if one is within that margin. Signs are counted likewise. A percentage is null where the mean size is within the margin. Agreement between methods doesn't show that they're right.", "quantities": [{"quantity": "the edge of a hydroxyl's O at charge +1, in eV", "methods_and_checks": ["Plane-wave PAW DFT in VASP 6.6.1, with the potentials In_d, Ga_d_GW, Zn, O and H, at 450 eV, in a periodic amorphous cell of about 72 metal atoms, made self-consistent at the one k-point (¼, ¼, ¼). Each run begins with a rough one in PBEsol, which in a charged cell gives a BRMIX warning, as it starts from neutral atoms. Every run is a single point at a structure that r²SCAN relaxed in our DFT code, in a cell that a learned potential had quenched. A defect's structure is a minimum from a search about one site. It needn't be the lowest there, nor its charge the stable one. The cell has one defect for about 100 O, and a uniform background cancels any charge. Its O are matched to the perfect film's by the least movement, which also names any vacant site, and a distance from the defect is from the nearest of that site and its H. The O K edge is the absorption of X-rays by one O's 1s electron, in the dipole approximation, as the mean of three polarisations. The cell is made self-consistent, without spin, with a whole 1s electron or half of one taken from that O and from the cell, in the meta-GGA r²SCAN or LAK. With that density held, the empty levels are found at four special k-points. A line's energy is its level, plus the cost in total energy of the whole hole in the same functional, plus one constant for each method, which puts crystalline ZnO's highest peak at 537.6 eV, the median of seven published spectra, which span 1.1 eV. Lines are Gaussians, 1 eV wide at half height, and there are no vibrations or excitations of a second electron. Everything is for 528 to 548 eV. The edge is where the cross-section first reaches 0.25 Mb, the mean energy is weighted by it, and a peak is a maximum that stands out by 3% of the highest. An initial-state shift is the depth of r²SCAN's 1s level with no hole, less the mean in the perfect cell. For that, the levels of the half of the atoms that lie furthest from the defect are aligned with the perfect cell's. The O is the hydroxyl's, or at a vacancy the one within 4 Å whose level the vacancy changes most, up or down. It's compared with the O at the same site of the perfect film. A film's spectrum would be the mean over all its O. The initial-state shifts aren't corrected for the charged defect's periodic images or background. In, Ga and Zn count as bonded to O within 2.65, 2.35 and 2.5 Å, and to H within 2.45, 2.2 and 2.25, and H to O within 1.3. At three sites in r²SCAN with a whole hole, a 3×3×3 mesh in place of the four k-points changed the cross-section by 1% on average, and moved the edge and peaks by at most 0.1 eV, though a faint peak can come or go. No larger cell was tried, and no second code has repeated a spectrum. Six measured peaks of crystalline β-Ga₂O₃, In₂O₃ and Mg(OH)₂ were compared with our nearest ones. On the scale that we had fixed beforehand, from the highest peaks of ZnO and MgO, r²SCAN's with a whole hole were 1.0 eV off on average, or 30% of the peaks' spacing, which misses our bar of 15%. That matched different peaks of MgO, so after seeing the spectra we set the scale here on ZnO alone. On it the miss is 0.5 eV (15%) with a whole hole in either functional, which is no fresh test. Half a hole does as well on the oxides, but gives no separate first peak in the hydroxide. The heights weren't checked, and we found no measured spectrum of a film like these or of a defect."], "members": [{"member": "cell 1, site 107, O 158 (Ga2)", "note": "Its form leaves a lasting rearrangement of the film.", "r²SCAN, whole hole": 534.51, "r²SCAN, half a hole": 534.74, "LAK, whole hole": 534.55}, {"member": "cell 1, site 108, O 149 (Ga2)", "r²SCAN, whole hole": 533.7, "LAK, whole hole": 533.78}, {"member": "cell 1, site 178, O 94 (Ga2)", "r²SCAN, whole hole": 533.82, "r²SCAN, half a hole": 534.02, "LAK, whole hole": 533.77}, {"member": "cell 1, site 80, O 151 (Ga2)", "r²SCAN, whole hole": 534.52, "r²SCAN, half a hole": 535.01, "LAK, whole hole": 534.34}, {"member": "cell 2, site 103, O 170 (Ga3)", "r²SCAN, whole hole": 534.59, "r²SCAN, half a hole": 534.82, "LAK, whole hole": 534.6}, {"member": "cell 2, site 114, O 76 (Ga2)", "r²SCAN, whole hole": 534.49, "r²SCAN, half a hole": 534.94, "LAK, whole hole": 534.42}, {"note": "Its form leaves a lasting rearrangement of the film.", "r²SCAN, whole hole": 534.24, "r²SCAN, half a hole": 534.66, "LAK, whole hole": 534.06}, {"member": "cell 2, site 154, O 154 (Ga2)", "r²SCAN, whole hole": 534.08, "r²SCAN, half a hole": 534.7, "LAK, whole hole": 533.62}, {"r²SCAN, whole hole": 534.2, "r²SCAN, half a hole": 534.42, "LAK, whole hole": 534.25}, {"member": "cell 3, site 144, O 168 (Ga2)", "r²SCAN, half a hole": 534.14, "LAK, whole hole": 534.08}, {"note": "Its form leaves a lasting rearrangement of the film.", "r²SCAN, whole hole": 534.18, "r²SCAN, half a hole": 534.42, "LAK, whole hole": 534.21}, {"member": "cell 3, site 165, O 147 (Ga2)", "r²SCAN, whole hole": 534.26, "r²SCAN, half a hole": 534.5, "LAK, whole hole": 534.32}, {"note": "Its form leaves a lasting rearrangement of the film."}, {"member": "cell 4, site 168, O 113 (Ga2)", "note": "Its form leaves a lasting rearrangement of the film.", "r²SCAN, whole hole": 534.03, "r²SCAN, half a hole": 534.59, "LAK, whole hole": 533.9}, {"member": "cell 4, site 179, O 119 (Ga2)", "r²SCAN, whole hole": 534.29, "r²SCAN, half a hole": 534.53, "LAK, whole hole": 534.38}, {"member": "cell 4, site 93, O 132 (Ga3)", "r²SCAN, whole hole": 533.9, "LAK, whole hole": 534.0}, {"member": "cell 5, site 112, O 77 (Ga2)", "note": "Its form leaves a lasting rearrangement of the film.", "r²SCAN, whole hole": 534.32, "r²SCAN, half a hole": 534.55, "LAK, whole hole": 534.33}, {"member": "cell 5, site 116, O 178 (Ga2)", "r²SCAN, whole hole": 533.75, "r²SCAN, half a hole": 533.95}, {"member": "cell 5, site 136, O 103 (Ga2)", "r²SCAN, whole hole": 533.24, "r²SCAN, half a hole": 533.94, "LAK, whole hole": 533.02}, {"member": "cell 5, site 165, O 160 (Ga2)", "r²SCAN, whole hole": 534.16, "r²SCAN, half a hole": 534.48, "LAK, whole hole": 534.16}, {"member": "cell 6, site 102, O 147 (Ga3)", "note": "Its form lies over another that a wider search found at its site.", "r²SCAN, whole hole": 534.3, "r²SCAN, half a hole": 534.47, "LAK, whole hole": 534.33}, {"member": "cell 6, site 112, O 113 (Ga2)", "r²SCAN, whole hole": 534.24, "r²SCAN, half a hole": 534.52, "LAK, whole hole": 534.14}, {"member": "cell 6, site 126, O 164 (Ga2)", "r²SCAN, whole hole": 534.54, "r²SCAN, half a hole": 534.74, "LAK, whole hole": 534.48}, {"member": "cell 7, site 131, O 95 (Ga3)", "r²SCAN, whole hole": 534.37, "r²SCAN, half a hole": 534.47, "LAK, whole hole": 534.44}, {"member": "cell 7, site 166, O 97 (Ga2)", "r²SCAN, whole hole": 534.39, "r²SCAN, half a hole": 534.61, "LAK, whole hole": 534.47}, {"member": "cell 7, site 179, O 99 (Ga2)", "r²SCAN, whole hole": 533.59, "r²SCAN, half a hole": 533.74, "LAK, whole hole": 533.62}, {"member": "cell 7, site 75, O 96 (Ga2)", "note": "Its form leaves a lasting rearrangement of the film.", "r²SCAN, whole hole": 533.82, "LAK, whole hole": 533.87}, {"member": "cell 8, site 121, O 154 (Ga2)", "r²SCAN, whole hole": 534.17, "r²SCAN, half a hole": 534.33, "LAK, whole hole": 534.21}, {"member": "cell 8, site 129, O 128 (Ga3)", "r²SCAN, whole hole": 534.49, "r²SCAN, half a hole": 534.82, "LAK, whole hole": 534.43}, {"member": "cell 8, site 156, O 164 (Ga2)", "note": "Its form leaves a lasting rearrangement of the film. Its form lies over another that a wider search found at its site.", "r²SCAN, whole hole": 534.66, "r²SCAN, half a hole": 535.21, "LAK, whole hole": 534.47}, {"member": "cell 8, site 83, O 125 (Ga2)", "r²SCAN, whole hole": 534.06, "r²SCAN, half a hole": 534.28, "LAK, whole hole": 534.14}]}, {"quantity": "the mean energy of a hydroxyl's O at charge +1, in eV", "methods_and_checks": ["Plane-wave PAW DFT in VASP 6.6.1, with the potentials In_d, Ga_d_GW, Zn, O and H, at 450 eV, in a periodic amorphous cell of about 72 metal atoms, made self-consistent at the one k-point (¼, ¼, ¼). Each run begins with a rough one in PBEsol, which in a charged cell gives a BRMIX warning, as it starts from neutral atoms. Every run is a single point at a structure that r²SCAN relaxed in our DFT code, in a cell that a learned potential had quenched. A defect's structure is a minimum from a search about one site. It needn't be the lowest there, nor its charge the stable one. The cell has one defect for about 100 O, and a uniform background cancels any charge. Its O are matched to the perfect film's by the least movement, which also names any vacant site, and a distance from the defect is from the nearest of that site and its H. The O K edge is the absorption of X-rays by one O's 1s electron, in the dipole approximation, as the mean of three polarisations. The cell is made self-consistent, without spin, with a whole 1s electron or half of one taken from that O and from the cell, in the meta-GGA r²SCAN or LAK. With that density held, the empty levels are found at four special k-points. A line's energy is its level, plus the cost in total energy of the whole hole in the same functional, plus one constant for each method, which puts crystalline ZnO's highest peak at 537.6 eV, the median of seven published spectra, which span 1.1 eV. Lines are Gaussians, 1 eV wide at half height, and there are no vibrations or excitations of a second electron. Everything is for 528 to 548 eV. The edge is where the cross-section first reaches 0.25 Mb, the mean energy is weighted by it, and a peak is a maximum that stands out by 3% of the highest. An initial-state shift is the depth of r²SCAN's 1s level with no hole, less the mean in the perfect cell. For that, the levels of the half of the atoms that lie furthest from the defect are aligned with the perfect cell's. The O is the hydroxyl's, or at a vacancy the one within 4 Å whose level the vacancy changes most, up or down. It's compared with the O at the same site of the perfect film. A film's spectrum would be the mean over all its O. The initial-state shifts aren't corrected for the charged defect's periodic images or background. In, Ga and Zn count as bonded to O within 2.65, 2.35 and 2.5 Å, and to H within 2.45, 2.2 and 2.25, and H to O within 1.3. At three sites in r²SCAN with a whole hole, a 3×3×3 mesh in place of the four k-points changed the cross-section by 1% on average, and moved the edge and peaks by at most 0.1 eV, though a faint peak can come or go. No larger cell was tried, and no second code has repeated a spectrum. Six measured peaks of crystalline β-Ga₂O₃, In₂O₃ and Mg(OH)₂ were compared with our nearest ones. On the scale that we had fixed beforehand, from the highest peaks of ZnO and MgO, r²SCAN's with a whole hole were 1.0 eV off on average, or 30% of the peaks' spacing, which misses our bar of 15%. That matched different peaks of MgO, so after seeing the spectra we set the scale here on ZnO alone. On it the miss is 0.5 eV (15%) with a whole hole in either functional, which is no fresh test. Half a hole does as well on the oxides, but gives no separate first peak in the hydroxide. The heights weren't checked, and we found no measured spectrum of a film like these or of a defect."], "members": [{"member": "cell 1, site 107, O 158 (Ga2)", "note": "Its form leaves a lasting rearrangement of the film.", "r²SCAN, whole hole": 539.8, "r²SCAN, half a hole": 540.67, "LAK, whole hole": 539.8}, {"member": "cell 1, site 108, O 149 (Ga2)", "r²SCAN, whole hole": 539.59, "r²SCAN, half a hole": 540.47, "LAK, whole hole": 539.63}, {"member": "cell 1, site 178, O 94 (Ga2)", "r²SCAN, whole hole": 539.29, "LAK, whole hole": 539.23}, {"member": "cell 1, site 80, O 151 (Ga2)", "r²SCAN, whole hole": 539.53, "r²SCAN, half a hole": 540.35, "LAK, whole hole": 539.46}, {"member": "cell 2, site 103, O 170 (Ga3)", "r²SCAN, whole hole": 539.53, "r²SCAN, half a hole": 540.34, "LAK, whole hole": 539.52}, {"member": "cell 2, site 114, O 76 (Ga2)", "r²SCAN, whole hole": 539.69, "r²SCAN, half a hole": 540.65, "LAK, whole hole": 539.68}, {"note": "Its form leaves a lasting rearrangement of the film.", "r²SCAN, whole hole": 539.44, "r²SCAN, half a hole": 540.31, "LAK, whole hole": 539.41}, {"member": "cell 2, site 154, O 154 (Ga2)", "r²SCAN, whole hole": 539.54, "r²SCAN, half a hole": 540.43, "LAK, whole hole": 539.48}, {"r²SCAN, whole hole": 539.72, "r²SCAN, half a hole": 540.61, "LAK, whole hole": 539.77}, {"member": "cell 3, site 144, O 168 (Ga2)", "r²SCAN, whole hole": 539.83, "r²SCAN, half a hole": 540.6, "LAK, whole hole": 539.84}, {"note": "Its form leaves a lasting rearrangement of the film.", "r²SCAN, whole hole": 539.7, "r²SCAN, half a hole": 540.57, "LAK, whole hole": 539.7}, {"member": "cell 3, site 165, O 147 (Ga2)", "r²SCAN, whole hole": 539.72, "r²SCAN, half a hole": 540.54, "LAK, whole hole": 539.72}, {"note": "Its form leaves a lasting rearrangement of the film."}, {"member": "cell 4, site 168, O 113 (Ga2)", "note": "Its form leaves a lasting rearrangement of the film.", "r²SCAN, whole hole": 539.65, "r²SCAN, half a hole": 540.5, "LAK, whole hole": 539.64}, {"member": "cell 4, site 179, O 119 (Ga2)", "r²SCAN, whole hole": 540.04, "r²SCAN, half a hole": 540.8, "LAK, whole hole": 540.07}, {"member": "cell 4, site 93, O 132 (Ga3)", "r²SCAN, whole hole": 539.82, "r²SCAN, half a hole": 540.57, "LAK, whole hole": 539.88}, {"member": "cell 5, site 112, O 77 (Ga2)", "note": "Its form leaves a lasting rearrangement of the film.", "r²SCAN, whole hole": 539.62, "r²SCAN, half a hole": 540.48, "LAK, whole hole": 539.62}, {"member": "cell 5, site 116, O 178 (Ga2)", "r²SCAN, whole hole": 539.58, "r²SCAN, half a hole": 540.38, "LAK, whole hole": 539.59}, {"member": "cell 5, site 136, O 103 (Ga2)", "r²SCAN, whole hole": 539.18, "r²SCAN, half a hole": 540.04, "LAK, whole hole": 539.11}, {"member": "cell 5, site 165, O 160 (Ga2)", "r²SCAN, whole hole": 539.36, "r²SCAN, half a hole": 540.23, "LAK, whole hole": 539.35}, {"member": "cell 6, site 102, O 147 (Ga3)", "note": "Its form lies over another that a wider search found at its site.", "r²SCAN, whole hole": 539.46, "r²SCAN, half a hole": 540.22, "LAK, whole hole": 539.48}, {"member": "cell 6, site 112, O 113 (Ga2)", "r²SCAN, whole hole": 539.83, "r²SCAN, half a hole": 540.66, "LAK, whole hole": 539.79}, {"member": "cell 6, site 126, O 164 (Ga2)", "r²SCAN, whole hole": 539.58, "r²SCAN, half a hole": 540.47, "LAK, whole hole": 539.52}, {"member": "cell 7, site 131, O 95 (Ga3)", "r²SCAN, whole hole": 539.98, "r²SCAN, half a hole": 540.78, "LAK, whole hole": 540.04}, {"member": "cell 7, site 166, O 97 (Ga2)", "r²SCAN, whole hole": 539.84, "r²SCAN, half a hole": 540.68, "LAK, whole hole": 539.86}, {"member": "cell 7, site 179, O 99 (Ga2)", "r²SCAN, whole hole": 540.16, "r²SCAN, half a hole": 540.9, "LAK, whole hole": 540.19}, {"member": "cell 7, site 75, O 96 (Ga2)", "note": "Its form leaves a lasting rearrangement of the film.", "r²SCAN, whole hole": 539.85, "r²SCAN, half a hole": 540.73, "LAK, whole hole": 539.85}, {"member": "cell 8, site 121, O 154 (Ga2)", "r²SCAN, whole hole": 540.04, "r²SCAN, half a hole": 540.81, "LAK, whole hole": 540.05}, {"member": "cell 8, site 129, O 128 (Ga3)", "r²SCAN, whole hole": 539.71, "r²SCAN, half a hole": 540.6, "LAK, whole hole": 539.72}, {"member": "cell 8, site 156, O 164 (Ga2)", "note": "Its form leaves a lasting rearrangement of the film. Its form lies over another that a wider search found at its site.", "r²SCAN, whole hole": 539.47, "r²SCAN, half a hole": 540.45, "LAK, whole hole": 539.44}, {"member": "cell 8, site 83, O 125 (Ga2)", "r²SCAN, whole hole": 540.01, "r²SCAN, half a hole": 540.9, "LAK, whole hole": 540.02}]}, {"quantity": "the change from the perfect film in the edge of a hydroxyl's O at charge +1, in eV", "methods_and_checks": ["Plane-wave PAW DFT in VASP 6.6.1, with the potentials In_d, Ga_d_GW, Zn, O and H, at 450 eV, in a periodic amorphous cell of about 72 metal atoms, made self-consistent at the one k-point (¼, ¼, ¼). Each run begins with a rough one in PBEsol, which in a charged cell gives a BRMIX warning, as it starts from neutral atoms. Every run is a single point at a structure that r²SCAN relaxed in our DFT code, in a cell that a learned potential had quenched. A defect's structure is a minimum from a search about one site. It needn't be the lowest there, nor its charge the stable one. The cell has one defect for about 100 O, and a uniform background cancels any charge. Its O are matched to the perfect film's by the least movement, which also names any vacant site, and a distance from the defect is from the nearest of that site and its H. The O K edge is the absorption of X-rays by one O's 1s electron, in the dipole approximation, as the mean of three polarisations. The cell is made self-consistent, without spin, with a whole 1s electron or half of one taken from that O and from the cell, in the meta-GGA r²SCAN or LAK. With that density held, the empty levels are found at four special k-points. A line's energy is its level, plus the cost in total energy of the whole hole in the same functional, plus one constant for each method, which puts crystalline ZnO's highest peak at 537.6 eV, the median of seven published spectra, which span 1.1 eV. Lines are Gaussians, 1 eV wide at half height, and there are no vibrations or excitations of a second electron. Everything is for 528 to 548 eV. The edge is where the cross-section first reaches 0.25 Mb, the mean energy is weighted by it, and a peak is a maximum that stands out by 3% of the highest. An initial-state shift is the depth of r²SCAN's 1s level with no hole, less the mean in the perfect cell. For that, the levels of the half of the atoms that lie furthest from the defect are aligned with the perfect cell's. The O is the hydroxyl's, or at a vacancy the one within 4 Å whose level the vacancy changes most, up or down. It's compared with the O at the same site of the perfect film. A film's spectrum would be the mean over all its O. The initial-state shifts aren't corrected for the charged defect's periodic images or background. In, Ga and Zn count as bonded to O within 2.65, 2.35 and 2.5 Å, and to H within 2.45, 2.2 and 2.25, and H to O within 1.3. At three sites in r²SCAN with a whole hole, a 3×3×3 mesh in place of the four k-points changed the cross-section by 1% on average, and moved the edge and peaks by at most 0.1 eV, though a faint peak can come or go. No larger cell was tried, and no second code has repeated a spectrum. Six measured peaks of crystalline β-Ga₂O₃, In₂O₃ and Mg(OH)₂ were compared with our nearest ones. On the scale that we had fixed beforehand, from the highest peaks of ZnO and MgO, r²SCAN's with a whole hole were 1.0 eV off on average, or 30% of the peaks' spacing, which misses our bar of 15%. That matched different peaks of MgO, so after seeing the spectra we set the scale here on ZnO alone. On it the miss is 0.5 eV (15%) with a whole hole in either functional, which is no fresh test. Half a hole does as well on the oxides, but gives no separate first peak in the hydroxide. The heights weren't checked, and we found no measured spectrum of a film like these or of a defect."], "members": [{"member": "cell 1, site 107, O 158 (Ga2)", "note": "Its form leaves a lasting rearrangement of the film.", "r²SCAN, whole hole": 1.89, "r²SCAN, half a hole": 1.97, "LAK, whole hole": 1.95}, {"member": "cell 1, site 108, O 149 (Ga2)", "r²SCAN, whole hole": 1.3, "r²SCAN, half a hole": 1.41, "LAK, whole hole": 1.42}, {"member": "cell 1, site 178, O 94 (Ga2)", "r²SCAN, whole hole": 1.4, "r²SCAN, half a hole": 1.37, "LAK, whole hole": 1.41}, {"member": "cell 1, site 80, O 151 (Ga2)", "r²SCAN, whole hole": 1.98, "r²SCAN, half a hole": 2.21, "LAK, whole hole": 1.84}, {"member": "cell 2, site 103, O 170 (Ga3)", "r²SCAN, whole hole": 1.89, "r²SCAN, half a hole": 1.95, "LAK, whole hole": 1.89}, {"member": "cell 2, site 114, O 76 (Ga2)", "r²SCAN, whole hole": 2.73, "r²SCAN, half a hole": 3.05, "LAK, whole hole": 2.65}, {"note": "Its form leaves a lasting rearrangement of the film.", "r²SCAN, whole hole": 1.6, "r²SCAN, half a hole": 1.97, "LAK, whole hole": 1.49}, {"member": "cell 2, site 154, O 154 (Ga2)", "r²SCAN, whole hole": 1.3, "r²SCAN, half a hole": 1.77, "LAK, whole hole": 0.9}, {"r²SCAN, whole hole": 1.55, "r²SCAN, half a hole": 1.65, "LAK, whole hole": 1.61}, {"member": "cell 3, site 144, O 168 (Ga2)", "r²SCAN, whole hole": 1.97, "r²SCAN, half a hole": 1.88, "LAK, whole hole": 2.05}, {"note": "Its form leaves a lasting rearrangement of the film.", "r²SCAN, whole hole": 1.5, "r²SCAN, half a hole": 1.61, "LAK, whole hole": 1.6}, {"member": "cell 3, site 165, O 147 (Ga2)", "r²SCAN, whole hole": 1.42, "r²SCAN, half a hole": 1.5, "LAK, whole hole": 1.51}, {"note": "Its form leaves a lasting rearrangement of the film."}, {"member": "cell 4, site 168, O 113 (Ga2)", "note": "Its form leaves a lasting rearrangement of the film.", "r²SCAN, half a hole": 2.01, "LAK, whole hole": 1.39}, {"member": "cell 4, site 179, O 119 (Ga2)", "r²SCAN, whole hole": 2.36, "r²SCAN, half a hole": 2.4, "LAK, whole hole": 2.48}, {"member": "cell 4, site 93, O 132 (Ga3)", "r²SCAN, whole hole": 0.93, "r²SCAN, half a hole": 0.85, "LAK, whole hole": 1.04}, {"member": "cell 5, site 112, O 77 (Ga2)", "note": "Its form leaves a lasting rearrangement of the film.", "r²SCAN, whole hole": 1.17, "r²SCAN, half a hole": 1.3, "LAK, whole hole": 1.23}, {"member": "cell 5, site 116, O 178 (Ga2)", "r²SCAN, whole hole": 2.71, "r²SCAN, half a hole": 2.5, "LAK, whole hole": 2.92}, {"member": "cell 5, site 136, O 103 (Ga2)", "r²SCAN, whole hole": 1.03, "LAK, whole hole": 0.82}, {"member": "cell 5, site 165, O 160 (Ga2)", "r²SCAN, whole hole": 1.9, "r²SCAN, half a hole": 1.9, "LAK, whole hole": 1.98}, {"member": "cell 6, site 102, O 147 (Ga3)", "note": "Its form lies over another that a wider search found at its site.", "r²SCAN, whole hole": 1.27, "r²SCAN, half a hole": 1.34, "LAK, whole hole": 1.3}, {"member": "cell 6, site 112, O 113 (Ga2)", "r²SCAN, whole hole": 2.32, "r²SCAN, half a hole": 2.6, "LAK, whole hole": 2.32}, {"member": "cell 6, site 126, O 164 (Ga2)", "r²SCAN, whole hole": 2.71, "r²SCAN, half a hole": 2.86, "LAK, whole hole": 2.66}, {"member": "cell 7, site 131, O 95 (Ga3)", "r²SCAN, whole hole": 1.86, "r²SCAN, half a hole": 1.87, "LAK, whole hole": 1.98}, {"member": "cell 7, site 166, O 97 (Ga2)", "r²SCAN, whole hole": 2.14, "r²SCAN, half a hole": 2.29, "LAK, whole hole": 2.27}, {"member": "cell 7, site 179, O 99 (Ga2)", "r²SCAN, whole hole": 1.39}, {"member": "cell 7, site 75, O 96 (Ga2)", "note": "Its form leaves a lasting rearrangement of the film.", "r²SCAN, whole hole": 0.84, "r²SCAN, half a hole": 0.85, "LAK, whole hole": 0.93}, {"member": "cell 8, site 121, O 154 (Ga2)", "r²SCAN, half a hole": 1.77, "LAK, whole hole": 1.78}, {"member": "cell 8, site 129, O 128 (Ga3)", "r²SCAN, whole hole": 1.7, "r²SCAN, half a hole": 1.93}, {"member": "cell 8, site 156, O 164 (Ga2)", "note": "Its form leaves a lasting rearrangement of the film. Its form lies over another that a wider search found at its site.", "r²SCAN, whole hole": 1.51, "r²SCAN, half a hole": 1.99, "LAK, whole hole": 1.35}, {"member": "cell 8, site 83, O 125 (Ga2)", "r²SCAN, whole hole": 2.22, "r²SCAN, half a hole": 2.2, "LAK, whole hole": 2.37}]}, {"quantity": "the change from the perfect film in the mean energy of a hydroxyl's O at charge +1, in eV", "methods_and_checks": ["Plane-wave PAW DFT in VASP 6.6.1, with the potentials In_d, Ga_d_GW, Zn, O and H, at 450 eV, in a periodic amorphous cell of about 72 metal atoms, made self-consistent at the one k-point (¼, ¼, ¼). Each run begins with a rough one in PBEsol, which in a charged cell gives a BRMIX warning, as it starts from neutral atoms. Every run is a single point at a structure that r²SCAN relaxed in our DFT code, in a cell that a learned potential had quenched. A defect's structure is a minimum from a search about one site. It needn't be the lowest there, nor its charge the stable one. The cell has one defect for about 100 O, and a uniform background cancels any charge. Its O are matched to the perfect film's by the least movement, which also names any vacant site, and a distance from the defect is from the nearest of that site and its H. The O K edge is the absorption of X-rays by one O's 1s electron, in the dipole approximation, as the mean of three polarisations. The cell is made self-consistent, without spin, with a whole 1s electron or half of one taken from that O and from the cell, in the meta-GGA r²SCAN or LAK. With that density held, the empty levels are found at four special k-points. A line's energy is its level, plus the cost in total energy of the whole hole in the same functional, plus one constant for each method, which puts crystalline ZnO's highest peak at 537.6 eV, the median of seven published spectra, which span 1.1 eV. Lines are Gaussians, 1 eV wide at half height, and there are no vibrations or excitations of a second electron. Everything is for 528 to 548 eV. The edge is where the cross-section first reaches 0.25 Mb, the mean energy is weighted by it, and a peak is a maximum that stands out by 3% of the highest. An initial-state shift is the depth of r²SCAN's 1s level with no hole, less the mean in the perfect cell. For that, the levels of the half of the atoms that lie furthest from the defect are aligned with the perfect cell's. The O is the hydroxyl's, or at a vacancy the one within 4 Å whose level the vacancy changes most, up or down. It's compared with the O at the same site of the perfect film. A film's spectrum would be the mean over all its O. The initial-state shifts aren't corrected for the charged defect's periodic images or background. In, Ga and Zn count as bonded to O within 2.65, 2.35 and 2.5 Å, and to H within 2.45, 2.2 and 2.25, and H to O within 1.3. At three sites in r²SCAN with a whole hole, a 3×3×3 mesh in place of the four k-points changed the cross-section by 1% on average, and moved the edge and peaks by at most 0.1 eV, though a faint peak can come or go. No larger cell was tried, and no second code has repeated a spectrum. Six measured peaks of crystalline β-Ga₂O₃, In₂O₃ and Mg(OH)₂ were compared with our nearest ones. On the scale that we had fixed beforehand, from the highest peaks of ZnO and MgO, r²SCAN's with a whole hole were 1.0 eV off on average, or 30% of the peaks' spacing, which misses our bar of 15%. That matched different peaks of MgO, so after seeing the spectra we set the scale here on ZnO alone. On it the miss is 0.5 eV (15%) with a whole hole in either functional, which is no fresh test. Half a hole does as well on the oxides, but gives no separate first peak in the hydroxide. The heights weren't checked, and we found no measured spectrum of a film like these or of a defect."], "members": [{"member": "cell 1, site 107, O 158 (Ga2)", "note": "Its form leaves a lasting rearrangement of the film.", "r²SCAN, whole hole": 0.83, "r²SCAN, half a hole": 1.18, "LAK, whole hole": 0.85}, {"member": "cell 1, site 108, O 149 (Ga2)", "r²SCAN, whole hole": 1.19, "r²SCAN, half a hole": 1.66, "LAK, whole hole": 1.25}, {"member": "cell 1, site 178, O 94 (Ga2)", "r²SCAN, whole hole": 0.6, "r²SCAN, half a hole": 0.95, "LAK, whole hole": 0.6}, {"member": "cell 1, site 80, O 151 (Ga2)", "r²SCAN, whole hole": 0.81, "r²SCAN, half a hole": 1.18, "LAK, whole hole": 0.77}, {"member": "cell 2, site 103, O 170 (Ga3)", "r²SCAN, whole hole": 0.85, "r²SCAN, half a hole": 1.17, "LAK, whole hole": 0.85}, {"member": "cell 2, site 114, O 76 (Ga2)", "r²SCAN, whole hole": 0.95, "r²SCAN, half a hole": 1.52, "LAK, whole hole": 0.99}, {"note": "Its form leaves a lasting rearrangement of the film.", "r²SCAN, whole hole": 0.49, "r²SCAN, half a hole": 0.8, "LAK, whole hole": 0.49}, {"member": "cell 2, site 154, O 154 (Ga2)", "r²SCAN, whole hole": 0.26, "r²SCAN, half a hole": 0.74, "LAK, whole hole": 0.26}, {"r²SCAN, whole hole": 1.23, "LAK, whole hole": 1.28}, {"member": "cell 3, site 144, O 168 (Ga2)", "r²SCAN, whole hole": 0.97, "r²SCAN, half a hole": 1.38, "LAK, whole hole": 0.97}, {"note": "Its form leaves a lasting rearrangement of the film.", "r²SCAN, whole hole": 0.8, "r²SCAN, half a hole": 1.14, "LAK, whole hole": 0.83}, {"member": "cell 3, site 165, O 147 (Ga2)", "r²SCAN, whole hole": 0.96, "r²SCAN, half a hole": 1.34, "LAK, whole hole": 0.98}, {"note": "Its form leaves a lasting rearrangement of the film."}, {"member": "cell 4, site 168, O 113 (Ga2)", "note": "Its form leaves a lasting rearrangement of the film.", "r²SCAN, whole hole": 0.57, "r²SCAN, half a hole": 1.0, "LAK, whole hole": 0.55}, {"member": "cell 4, site 179, O 119 (Ga2)", "r²SCAN, whole hole": 1.26, "r²SCAN, half a hole": 1.8, "LAK, whole hole": 1.32}, {"member": "cell 4, site 93, O 132 (Ga3)", "r²SCAN, whole hole": 0.6, "r²SCAN, half a hole": 0.82, "LAK, whole hole": 0.65}, {"member": "cell 5, site 112, O 77 (Ga2)", "note": "Its form leaves a lasting rearrangement of the film.", "r²SCAN, whole hole": 0.86, "r²SCAN, half a hole": 1.2, "LAK, whole hole": 0.88}, {"member": "cell 5, site 116, O 178 (Ga2)", "r²SCAN, whole hole": 1.26, "r²SCAN, half a hole": 1.68, "LAK, whole hole": 1.32}, {"member": "cell 5, site 136, O 103 (Ga2)", "r²SCAN, whole hole": 0.74, "r²SCAN, half a hole": 1.12, "LAK, whole hole": 0.7}, {"member": "cell 5, site 165, O 160 (Ga2)", "r²SCAN, whole hole": 0.54, "r²SCAN, half a hole": 0.9, "LAK, whole hole": 0.54}, {"member": "cell 6, site 102, O 147 (Ga3)", "note": "Its form lies over another that a wider search found at its site.", "r²SCAN, whole hole": 0.53, "r²SCAN, half a hole": 0.76, "LAK, whole hole": 0.55}, {"member": "cell 6, site 112, O 113 (Ga2)", "r²SCAN, whole hole": 0.92, "r²SCAN, half a hole": 1.35, "LAK, whole hole": 0.89}, {"member": "cell 6, site 126, O 164 (Ga2)", "r²SCAN, whole hole": 1.01, "r²SCAN, half a hole": 1.5, "LAK, whole hole": 1.02}, {"member": "cell 7, site 131, O 95 (Ga3)", "r²SCAN, whole hole": 0.66, "r²SCAN, half a hole": 1.01, "LAK, whole hole": 0.72}, {"member": "cell 7, site 166, O 97 (Ga2)", "r²SCAN, whole hole": 0.9, "r²SCAN, half a hole": 1.32, "LAK, whole hole": 0.93}, {"member": "cell 7, site 179, O 99 (Ga2)", "r²SCAN, whole hole": 1.17, "r²SCAN, half a hole": 1.49, "LAK, whole hole": 1.22}, {"member": "cell 7, site 75, O 96 (Ga2)", "note": "Its form leaves a lasting rearrangement of the film.", "r²SCAN, whole hole": 1.23, "r²SCAN, half a hole": 1.61, "LAK, whole hole": 1.26}, {"member": "cell 8, site 121, O 154 (Ga2)", "r²SCAN, whole hole": 0.93, "r²SCAN, half a hole": 1.25, "LAK, whole hole": 0.99}, {"member": "cell 8, site 129, O 128 (Ga3)", "r²SCAN, whole hole": 0.5, "r²SCAN, half a hole": 0.8, "LAK, whole hole": 0.48}, {"member": "cell 8, site 156, O 164 (Ga2)", "note": "Its form leaves a lasting rearrangement of the film. Its form lies over another that a wider search found at its site.", "r²SCAN, whole hole": 0.73, "r²SCAN, half a hole": 1.14, "LAK, whole hole": 0.72}, {"member": "cell 8, site 83, O 125 (Ga2)", "r²SCAN, whole hole": 1.26, "LAK, whole hole": 1.32}]}]}